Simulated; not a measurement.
{"formula": "SrPt2ZnIn", "space_group": "I-4m2", "property": "relaxed structure and formation energy", "method": {"name": "r²SCAN", "program": "our DFT code", "known_error": "On alloys and other crystals with few anions or none in our tests, it missed measured formation enthalpies by 0.05 eV per atom and volumes by 1.5% on average. Its competing phases and elements may have used any of our builds. Put on one zero, their energies agreed within 0.13 meV per atom in nine of ten, but about one magnetic run in fifty ended in another state."}, "notes": ["A learned potential took the relaxation's first steps, and DFT finished it. No distortion of lower symmetry was looked for, except any that an order of spins or orbitals brings, so the crystal may be unstable against one.", "The values with spin–orbit coupling rest on a further run, with no atom moved. All the others leave it out. In our tests on six compounds, our DFT code and VASP differed by 0.01 eV per atom on average in the coupling's effect on the formation energy.", "The hull is built from a list of measured and predicted phases of these elements, in the same method. Most of those were relaxed by a learned potential and then loosely by DFT, which in a few left the potential's cell as it was.", "In our tests the cohesive energies of 22 transition metals missed by 0.4 eV per atom on average, and a compound carries its elements' errors in proportion.", "The states at the Fermi level are averaged over about 0.1 eV.", "The formation energy is relative to fcc Sr (ferromagnetic in r²SCAN, unlike the real metal; the moments lower that metal by about 8 meV per Sr atom), fcc Pt, hcp Zn and tetragonal In.", "Our list of phases has no other structure of this formula, so none was compared."], "values": {"formation_energy_eV_per_atom": -0.763, "energy_above_hull_meV_per_atom": 54, "cohesive_energy_eV_per_atom": 4.17, "band_gap_eV": 0.0, "states_at_fermi_level_per_eV_per_atom": 0.39, "unenhanced_sommerfeld_coefficient_mJ_per_K2_per_mol_of_atoms": 0.92, "density_g_per_cm3": 10.2, "volume_Å3_per_atom": 21.42, "magnetic_order": "none", "formation_energy_with_spin_orbit_eV_per_atom": -0.732, "band_gap_with_spin_orbit_eV": 0.0, "states_at_fermi_level_with_spin_orbit_per_eV_per_atom": 0.4, "dimensions_of_bonding": 3, "is_polar": false, "nearest_neighbours_Å": {"Pt–Pt": 2.64, "Pt–In": 2.67, "Pt–Zn": 2.67, "Sr–Pt": 3.3}, "neighbours": {"Sr": "8 Pt at 3.30 Å, 4 Zn at 3.62 Å and 4 In at 3.62 Å", "Pt": "1 Pt at 2.64 Å, 2 Zn at 2.67 Å, 2 In at 2.67 Å and 4 Sr at 3.30 Å", "Zn": "4 Pt at 2.67 Å, 4 In at 3.03 Å and 4 Sr at 3.62 Å [distorted cuboctahedron]", "In": "4 Pt at 2.67 Å, 4 Zn at 3.03 Å and 4 Sr at 3.62 Å [distorted cuboctahedron]"}, "lowest_mixture_of_other_formulas": [{"formula": "SrPt3Zn2", "space_group": "P6/mmm", "share_of_atoms": 0.6, "formation_energy_eV_per_atom": -0.828, "structure_is_from": "Alexandria"}, {"formula": "SrPtIn2", "space_group": "Cmcm", "share_of_atoms": 0.4, "formation_energy_eV_per_atom": -0.8, "structure_is_from": "the Materials Project"}], "energy_above_that_mixture_meV_per_atom": 54}, "structure": {"cell": {"a": 4.282, "c": 11.684}, "sites": [["Sr", "2a", 0, 0, 0], ["Pt", "4e", 0, 0, 0.3871], ["Zn", "2c", 0, 0.5, 0.25], ["In", "2d", 0, 0.5, 0.75]], "relaxed_in": "r²SCAN", "before_relaxation": {"source": "a calculated one from the Alexandria database", "space_group": "I-4m2", "cell": {"a": 4.305, "c": 11.86}, "sites": [["Sr", "2a", 0, 0, 0], ["Pt", "4e", 0, 0, 0.388], ["Zn", "2c", 0, 0.5, 0.25], ["In", "2d", 0, 0.5, 0.75]]}}, "notes_on_the_results": {"notes": ["No lower state came from starting with parallel spins."]}, "run_times": {"relaxation_and_ground_state": ["The learned potential PET-MAD, first guess at the structure, which DFT may not use (5 atoms): 15 s on 4 vCPUs (AMD EPYC).", "Our DFT code, r²SCAN single point, 5 runs (5 atoms): from 7 s (288 k-points, light settings) to 17 s (864 k-points) on 4 vCPUs (AMD EPYC), summing to 55 s.", "Our DFT code, r²SCAN relaxation, 2 runs (5 atoms): 14 s (400 k-points, 4 steps) and 25 s (864 k-points, 5 steps) on 4 vCPUs (AMD EPYC).", "Our DFT code, r²SCAN single point with band energies (5 atoms, 400 k-points, bands at 184 k-points): 24 s on 4 vCPUs (AMD EPYC).", "Our DFT code, r²SCAN single point with density of states (5 atoms, 243 k-points, 1,944-point k-mesh for the density of states): 20 s on 4 vCPUs (AMD EPYC).", "Our DFT code, r²SCAN+SOC single point with density of states (5 atoms, 243 k-points, 1,944-point k-mesh for the density of states): 23 s on 16 vCPUs (AMD EPYC).", "Together these used 16 vCPU-minutes."]}}